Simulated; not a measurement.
{"formula": "Sc4AgAu2Ga", "space_group": "R-3m", "property": "relaxed structure and formation energy", "method": {"name": "r²SCAN", "program": "our DFT code", "known_error": "On alloys and other crystals with few anions or none in our tests, it missed measured formation enthalpies by 0.05 eV per atom and volumes by 1.5% on average. Its competing phases and elements may have used any of our builds. Put on one zero, their energies agreed within 0.13 meV per atom in nine of ten, but about one magnetic run in fifty ended in another state."}, "notes": ["A learned potential took the relaxation's first steps, and DFT finished it. No distortion of lower symmetry was looked for, except any that an order of spins or orbitals brings, so the crystal may be unstable against one.", "The values with spin–orbit coupling rest on a further run, with no atom moved. All the others leave it out. In our tests on six compounds, our DFT code and VASP differed by 0.01 eV per atom on average in the coupling's effect on the formation energy.", "The hull is built from a list of measured and predicted phases of these elements, in the same method. Most of those were relaxed by a learned potential and then loosely by DFT, which in a few left the potential's cell as it was.", "In our tests the cohesive energies of 22 transition metals missed by 0.4 eV per atom on average, and a compound carries its elements' errors in proportion.", "The states at the Fermi level are averaged over about 0.1 eV.", "A label such as Sc1 counts that element's sites, in the structure's order.", "The formation energy is relative to hcp Sc (ferromagnetic in r²SCAN, unlike the real metal; the moments lower that metal by about 40 meV per Sc atom), fcc Ag, fcc Au and α-Ga.", "Our list of phases has no other structure of this formula, so none was compared."], "values": {"formation_energy_eV_per_atom": -0.665, "energy_above_hull_meV_per_atom": 20, "cohesive_energy_eV_per_atom": 4.25, "band_gap_eV": 0.0, "states_at_fermi_level_per_eV_per_atom": 0.61, "unenhanced_sommerfeld_coefficient_mJ_per_K2_per_mol_of_atoms": 1.44, "density_g_per_cm3": 8.05, "volume_Å3_per_atom": 19.37, "magnetic_order": "none", "formation_energy_with_spin_orbit_eV_per_atom": -0.687, "band_gap_with_spin_orbit_eV": 0.0, "states_at_fermi_level_with_spin_orbit_per_eV_per_atom": 0.63, "dimensions_of_bonding": 3, "is_polar": false, "nearest_neighbours_Å": {"Sc–Au": 2.91, "Sc–Ga": 2.91, "Sc–Ag": 2.94}, "neighbours": {"Sc1": "3 Ga at 2.92 Å, 4 Au (1 at 2.94 and 3 at 2.95 Å), 1 Ag at 2.97 Å and 6 Sc (3 at 3.35 and 3 at 3.39 Å)", "Sc2": "1 Ga at 2.91 Å, 4 Au (3 at 2.91 and 1 at 2.92 Å), 3 Ag at 2.94 Å and 6 Sc (3 at 3.39 and 3 at 3.42 Å)", "Ag": "8 Sc (6 at 2.94 and 2 at 2.97 Å) and 6 Au at 3.36 Å", "Au": "8 Sc at 2.91 to 2.95 Å, 3 Ag at 3.36 Å and 3 Ga at 3.41 Å", "Ga": "8 Sc (2 at 2.91 and 6 at 2.92 Å) and 6 Au at 3.41 Å"}, "lowest_mixture_of_other_formulas": [{"formula": "ScAu", "space_group": "Cmcm", "share_of_atoms": 0.5, "formation_energy_eV_per_atom": -0.86, "structure_is_by_analogy": true}, {"formula": "Sc3Ga2", "space_group": "I4/mcm", "share_of_atoms": 0.312, "formation_energy_eV_per_atom": -0.643, "structure_is_from": "the Materials Project"}, {"formula": "ScAg2", "space_group": "I4/mmm", "share_of_atoms": 0.188, "formation_energy_eV_per_atom": -0.292, "structure_is_from": "the Materials Project"}], "energy_above_that_mixture_meV_per_atom": 20}, "structure": {"cell": {"a": 4.783, "c": 23.471}, "sites": [["Sc", "6c", 0, 0, 0.1264], ["Sc", "6c", 0, 0, 0.3762], ["Ag", "3a", 0, 0, 0], ["Au", "6c", 0, 0, 0.2517], ["Ga", "3b", 0, 0, 0.5]], "relaxed_in": "r²SCAN", "before_relaxation": {"source": "a calculated one from the Alexandria database", "space_group": "R-3m", "cell": {"a": 4.811, "c": 23.615}, "sites": [["Sc", "6c", 0, 0, 0.1263], ["Sc", "6c", 0, 0, 0.3762], ["Ag", "3a", 0, 0, 0], ["Au", "6c", 0, 0, 0.2508], ["Ga", "3b", 0, 0, 0.5]]}}, "notes_on_the_results": {"notes": ["The ScAu in the mixture lies 5 meV per atom below a measured form, which is in space group Pm-3m (COD 1510291).", "No lower state came from starting with parallel spins."]}, "run_times": {"relaxation_and_ground_state": ["The learned potential PET-MAD, first guess at the structure, which DFT may not use (8 atoms): 13 s on 4 vCPUs (Intel Xeon).", "Our DFT code, r²SCAN single point, 5 runs (8 atoms): from 8 s to 17 s (both of those: 242 k-points, spin-polarised, light settings) on 4 vCPUs (AMD EPYC), summing to 55 s.", "Our DFT code, r²SCAN relaxation (8 atoms, 256 k-points, 5 steps): 16 s on 4 vCPUs (AMD EPYC).", "Our DFT code, r²SCAN single point with band energies (8 atoms, 256 k-points, bands at 154 k-points): 14 s on 4 vCPUs (AMD EPYC).", "Our DFT code, r²SCAN single point with density of states (8 atoms, 108 k-points, 864-point k-mesh for the density of states): 15 s on 4 vCPUs (AMD EPYC).", "Our DFT code, r²SCAN+SOC single point with density of states (8 atoms, 108 k-points, 864-point k-mesh for the density of states): 18 s on 16 vCPUs (AMD EPYC).", "Together these used 12 vCPU-minutes."]}}